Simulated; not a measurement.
{"formula": "Ca3RuIn3Sn2", "space_group": "P-62m", "property": "relaxed structure and formation energy", "method": {"name": "r²SCAN", "program": "dft", "known_error": "On alloys and other crystals with few anions or none in our tests, it missed measured formation enthalpies by 0.05 eV per atom and volumes by 1.5% on average. Its competing phases and elements may have used any of our builds. Put on one zero, their energies agreed within 0.13 meV per atom in nine of ten, but about one magnetic run in fifty ended in another state."}, "notes": ["A learned potential took the relaxation's first steps, and DFT finished it. No distortion of lower symmetry was looked for, except any that an order of spins or orbitals brings, so the crystal may be unstable against one.", "The values with spin–orbit coupling rest on a further run, with no atom moved and the spins started along c. All the others leave it out.", "The hull is built from a list of measured and predicted phases of these elements, in the same method. Most of those were relaxed by a learned potential and then loosely by DFT, which in a few left the potential's cell as it was.", "In our tests the cohesive energies of 22 transition metals missed by 0.4 eV per atom on average, and a compound carries its elements' errors in proportion.", "The states at the Fermi level are averaged over about 0.1 eV.", "Our list of phases has no other structure of this formula, so none was compared.", "r²SCAN puts grey tin, the reference for Sn, about 0.1 eV per atom too far below white tin, the metal (against the real difference in Mehl et al., arXiv:2010.07168). So a metal's formation energy can be about 0.1 eV too high for each Sn atom, as our fit to measured intermetallics also finds, with a wide scatter. That changes its energy above the hull only where elemental Sn is a competing phase.", "The magnetic orders were compared without spin–orbit coupling, which is strong on Ru, and can change which is lowest."], "caution": "Some of these results are doubtful; see the notes after them.", "values": {"formation_energy_eV_per_atom": -0.469, "energy_above_hull_meV_per_atom": 98, "cohesive_energy_eV_per_atom": 3.39, "band_gap_eV": 0.0, "states_at_fermi_level_per_eV_per_atom": 0.64, "unenhanced_sommerfeld_coefficient_mJ_per_K2_per_mol_of_atoms": 1.51, "density_g_per_cm3": 5.88, "volume_Å3_per_atom": 25.19, "magnetic_order": "antiferromagnetic", "kind_of_order_is_decided_in_this_method": false, "net_moment_μB_per_formula_unit": 0.0, "formation_energy_with_spin_orbit_eV_per_atom": -0.473, "band_gap_with_spin_orbit_eV": 0.0, "states_at_fermi_level_with_spin_orbit_per_eV_per_atom": 0.65, "dimensions_of_bonding": 3, "is_polar": false, "nearest_neighbours_Å": {"Ru–In": 2.82, "In–Sn": 3.06, "Ca–Ru": 3.08}, "neighbours": {"Ca": "1 Ru at 3.08 Å, 4 Sn at 3.22 Å and 6 In (4 at 3.44 and 2 at 3.61 Å)", "Ru": "6 In at 2.82 Å and 3 Ca at 3.08 Å", "In": "2 Ru at 2.82 Å, 2 Sn at 3.06 Å, 2 In at 3.16 Å and 6 Ca (4 at 3.44 and 2 at 3.61 Å)", "Sn": "3 In at 3.06 Å and 6 Ca at 3.22 Å"}, "lowest_mixture_of_other_formulas": [{"formula": "CaSn", "space_group": "Cmcm", "share_of_atoms": 0.444, "formation_energy_eV_per_atom": -0.75, "structure_is_from": "the Materials Project"}, {"formula": "CaIn2", "space_group": "P6_3/mmc", "share_of_atoms": 0.333, "formation_energy_eV_per_atom": -0.594, "structure_is_from": "the Materials Project"}, {"formula": "RuIn3", "space_group": "P4_2/mnm", "share_of_atoms": 0.148, "formation_energy_eV_per_atom": -0.243, "structure_is_from": "the Materials Project"}, {"formula": "Ru", "share_of_atoms": 0.074}], "energy_above_that_mixture_meV_per_atom": 98}, "structure": {"cell": {"a": 7.8, "c": 4.302}, "sites": [["Ca", "3f", 0.3948, 0, 0], ["Ru", "1a", 0, 0, 0], ["In", "3g", 0.7658, 0, 0.5], ["Sn", "2d", "1/3", "2/3", 0.5]], "relaxed_in": "r²SCAN", "before_relaxation": {"source": "a calculated one from the Alexandria database", "space_group": "P-62m", "cell": {"a": 7.92, "c": 4.239}, "sites": [["Ca", "3f", 0.3931, 0, 0], ["Ru", "1a", 0, 0, 0], ["In", "3g", 0.764, 0, 0.5], ["Sn", "2d", "1/3", "2/3", 0.5]]}}, "notes_on_the_results": {"notes": ["The formation energy is relative to fcc Ca, hcp Ru, tetragonal In and grey Sn.", "The magnetic order is undecided, since the lowest states are too close to rank with confidence. DFT often gives a metal weak moments that the real one lacks, so this one's may not be real."]}, "run_times": {"relaxation_and_ground_state": ["The learned potential PET-MAD, first guess at the structure, which DFT may not use (9 atoms): 10 s on 4 vCPUs (AMD EPYC).", "r²SCAN single point, 6 runs: from 13 s (9 atoms, 200 k-points, light settings) to 43 s (18 atoms, 100 k-points, spin-polarised, light settings) on 4 vCPUs (AMD EPYC), summing to 2.7 min.", "r²SCAN single point, 6 runs (spin-polarised): from 18 s (18 atoms, 144 k-points, light settings) to 78 s (18 atoms, 288 k-points) on 16 vCPUs (AMD EPYC), summing to 3.2 min.", "r²SCAN relaxation (9 atoms, 225 k-points, spin-polarised, 5 steps): 19 s on 16 vCPUs (AMD EPYC).", "r²SCAN single point with band energies (18 atoms, 288 k-points, bands at 108 k-points, spin-polarised): 1.8 min on 16 vCPUs (AMD EPYC).", "r²SCAN single point with density of states (18 atoms, 48 k-points, 384-point k-mesh for the density of states, spin-polarised): 52 s on 16 vCPUs (AMD EPYC).", "r²SCAN+SOC single point with density of states (18 atoms, 48 k-points, 384-point k-mesh for the density of states): 2.2 min on 16 vCPUs (AMD EPYC).", "Together these used 2.4 vCPU-hours."]}}